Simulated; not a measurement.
{"formula": "ZrFe4Rh", "space_group": "F-43m", "property": "magnetic moments under pressure", "method": {"name": "r²SCAN, from cells of slightly less and more volume with the shape and atoms relaxed, at 0 K", "program": "dft", "known_error": "In our tests of r²SCAN on three strongly magnetic metals, the net moment's fall with pressure was within 12% of the measured one in two of them, but three times too small in YFe₂, and in 29 crystals whose d ln m/d ln V was 1 or more, another meta-GGA found no magnetic order in half, and typically differed by a factor of two in the rest."}, "notes": ["The remaining notes are on the crystal's structure and ground state.", "r²SCAN puts the magnetic metals Cr, Fe and Co too low in energy beside many of their compounds, so one that has been made can seem unstable, most of all where that element is among its competing phases.", "r²SCAN can give a metal moments that are too large, or that the real one lacks, and can choose the wrong order."], "caution": "The crystal's structure or ground state is in some doubt; see the notes after the results.", "structure": {"cell": {"a": 6.908}, "sites": [["Zr", "4a", 0, 0, 0], ["Fe", "16e", 0.6245, 0.6245, 0.6245], ["Rh", "4c", 0.25, 0.25, 0.25]], "relaxed_in": "r²SCAN", "starting_structure": "a calculated one from the Alexandria database"}, "values": {"log_moment_slope_with_log_volume": 0.71, "hydrostatic_bulk_modulus_GPa": 176}, "ground_state": {"method": "r²SCAN", "program": "dft", "energy_above_hull_meV_per_atom": 95, "magnetic_order": "ferromagnetic"}, "notes_on_the_results": {"notes": ["With 2% less and more volume (steps of 0.02 in ln V), and the shape and atoms relaxed, in the same magnetic order, the pressure changes by +3.68 and −3.34 GPa, which is a bulk modulus of 176 GPa.", "The integral of the spin density's size, which is 2.22 μB per atom, changes by −1.42% when squeezed and by +1.44% when stretched, so d ln m/d ln V is 0.71. The net moment changes by −0.049 and +0.057 μB per formula unit.", "The remaining notes are on the crystal's structure and ground state.", "The ground state leaves out spin–orbit coupling, which is strong on Rh, and can change or remove the moments, and with them the order and any gap."]}, "run_times": {"this_property": ["r²SCAN relaxation in a fixed cell, 3 runs (6 atoms, 10×10×10 k-mesh, spin-polarised): from 5 s to 11 s (both of those: 1 step) on 16 vCPUs, summing to 23 s."]}}